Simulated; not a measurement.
{"formula": "MgMoF6", "space_group": "R-3", "property": "relaxed structure and formation energy", "method": {"name": "r²SCAN+U (U = 2.7 eV on Mo)", "program": "dft", "known_error": "On oxides and halides with a U in our tests, it missed measured formation enthalpies by 0.03 eV per atom and volumes by 1% on average. Its competing phases and elements may have used any of our builds. Put on one zero, their energies agreed within 0.13 meV per atom in nine of ten, but about one magnetic run in fifty ended in another state."}, "notes": ["A learned potential took the relaxation's first steps, and DFT finished it. No distortion of lower symmetry was looked for, except any that an order of spins or orbitals brings, so the crystal may be unstable against one.", "The hull is built from a list of measured and predicted phases of these elements, in the same method. Most of those were relaxed by a learned potential and then loosely by DFT, which in a few left the potential's cell as it was.", "The energies of the metals with a U, and of O₂, F₂ and Cl₂, each have a shift that is fitted to measured formation enthalpies.", "In our tests on fluorides of Cr and Co, the method favoured the metal's higher valence by about 0.2 eV per metal atom, which bears on the energy above the hull.", "The formation energy is relative to hcp Mg, Mo's fitted energy and F₂'s fitted energy.", "Our list of phases has no other structure of this formula, so none was compared.", "The relaxed crystal is itself among the listed phases, one from the Materials Project.", "The gap in r²SCAN+U may be too narrow, but a U on Mo or W can also open a gap in a crystal that is really a metal.", "r²SCAN+U can choose the wrong magnetic order, or give one to a crystal that really has none."], "caution": "Some of these results are doubtful; see the notes after them.", "values": {"formation_energy_eV_per_atom": -3.165, "energy_above_hull_meV_per_atom": 0, "band_gap_eV": 1.95, "gap_is_direct": false, "least_direct_gap_eV": 2.03, "density_g_per_cm3": 3.67, "volume_Å3_per_atom": 13.27, "magnetic_order": "ferromagnetic", "kind_of_order_is_decided_in_this_method": false, "net_moment_μB_per_formula_unit": 2.0, "dimensions_of_bonding": 3, "is_polar": false, "nearest_neighbours_Å": {"Mo–F": 1.96, "Mg–F": 1.98}, "neighbours": {"Mg": "6 F at 1.98 Å [MgF₆ octahedron]", "Mo": "6 F at 1.96 Å [MoF₆ octahedron]", "F": "1 Mo at 1.96 Å and 1 Mg at 1.98 Å"}, "shortest_distances_of_other_pairs_Å": {"Mg–Mo": 3.77}, "lowest_mixture_of_other_formulas": [{"formula": "MgMo2F12", "space_group": "P-1", "share_of_atoms": 0.469, "formation_energy_eV_per_atom": -2.879, "structure_is_by_analogy": true}, {"formula": "MgF2", "space_group": "P4_2/mnm", "share_of_atoms": 0.281, "formation_energy_eV_per_atom": -3.849, "structure_is_from": "the Materials Project"}, {"formula": "MoF3", "space_group": "R-3c", "share_of_atoms": 0.25, "formation_energy_eV_per_atom": -2.795, "structure_is_from": "the Materials Project"}], "energy_above_that_mixture_meV_per_atom": -35}, "structure": {"cell": {"a": 5.136, "c": 13.934}, "sites": [["Mg", "3a", 0, 0, 0], ["Mo", "3b", 0, 0, 0.5], ["F", "18f", 0.0039, 0.3882, 0.2507]], "relaxed_in": "r²SCAN+U (U = 2.7 eV on Mo)", "before_relaxation": {"source": "a calculated one from the Materials Project", "space_group": "R-3", "cell": {"a": 5.105, "c": 13.916}, "sites": [["Mg", "3a", 0, 0, 0], ["Mo", "3b", 0, 0, 0.5], ["F", "18f", 0.0042, 0.3838, 0.2506]]}}, "notes_on_the_results": {"notes": ["The lowest orders that were compared lie within 1 meV per magnetic atom of each other, so in this method the crystal would order only below about 10 K, if at all, unless other pairs of spins couple more strongly.", "Through its 6 F, Mg shares corners with 6 Mo. Through its 6 F, Mo shares corners with 6 Mg.", "The magnetic order is undecided, since the lowest states are too close to rank with confidence.", "Occupations of the d shells' natural orbitals, out of 1 for each spin, with U = 2.7 eV on Mo: Mo, majority 0.97 × 2, 0.28 × 2, 0.22 and minority 0.26 × 2, 0.17, 0.14 × 2.", "The electrons with a U may settle in several states, and this is the lowest that a search found in this cell.", "The band gap is indirect, from a point near k = (0.25, 0, 1.38) to Γ. Both edges of the gap belong to the majority spin. The least direct gap within one spin lies at the zone-boundary point k = (0, 0, 1.5). Here k is in the reciprocal axes of the conventional cell."]}, "run_times": {"relaxation_and_ground_state": ["r²SCAN+U single point, 8 runs (spin-polarised): from 6 s (8 atoms, 98 k-points) to 12 s (8 atoms, 432 k-points) on 4 vCPUs (AMD EPYC), summing to 69 s.", "r²SCAN+U single point, 2 runs (spin-polarised): 12 s (8 atoms, 8×8×8 k-mesh) and 35 s (16 atoms, 256 k-points) on 16 vCPUs (AMD EPYC).", "r²SCAN+U search for the lowest filling of the orbitals, 2 runs (8 atoms, 3×3×3 k-mesh, spin-polarised, light settings): 4 to 19 s each on 4 vCPUs (AMD EPYC).", "r²SCAN+U relaxation (8 atoms, 98 k-points, spin-polarised, 7 steps): 15 s on 4 vCPUs (AMD EPYC).", "r²SCAN+U single point (8 atoms, 4×4×4 k-mesh, light settings): 6 s on 4 vCPUs (AMD EPYC).", "r²SCAN+U single point with band energies, 2 runs (8 atoms, 8×8×8 k-mesh, spin-polarised): 7 s (bands at 50 k-points) and 9 s (bands at 92 k-points) on 16 vCPUs (AMD EPYC).", "Together these used 24 vCPU-minutes."]}}